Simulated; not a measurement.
{"formula": "Sr2Ag4Ga3Sn", "space_group": "P-4m2", "property": "electric field gradients and quadrupole couplings", "method": {"name": "r²SCAN", "program": "dft", "known_error": "In our tests on 74 crystals, 83 quadrupole couplings of various elements lay typically 10% from the measured ones, and within 25% four times in five, though small ones can be far off."}, "notes": ["Spin–orbit coupling is left out, which can move the gradients at and beside Sn. In our tests it moved some heavy elements' by next to nothing, and Bi's in Bi₂Se₃ by over half."], "caution": "Some of these results are doubtful; see the notes after them.", "structure": {"cell": {"a": 4.544, "c": 10.991}, "sites": [["Sr", "2g", 0, 0.5, 0.2436], ["Ag", "1a", 0, 0, 0], ["Ag", "1b", 0.5, 0.5, 0], ["Ag", "2g", 0, 0.5, 0.6458], ["Ga", "1c", 0.5, 0.5, 0.5], ["Ga", "2g", 0, 0.5, 0.8808], ["Sn", "1d", 0, 0, 0.5]], "relaxed_in": "r²SCAN", "starting_structure": "a calculated one from the Alexandria database"}, "values": {"sites": null}, "ground_state": {"method": "r²SCAN", "program": "dft", "energy_above_hull_meV_per_atom": 68, "magnetic_order": "none"}, "notes_on_the_results": {"notes": ["The gradients are for atoms at rest. Vzz is the tensor's principal value of largest size, in 10²¹ V/m², and η its asymmetry. C_Q is the size of eQVzz/h, for ⁶⁹Ga, which has spin 3/2 and Q = +171 mb (Stone, IAEA, INDC(NDS)-0833, 2021). A site's number counts its element's sites in the structure's order. None is given as a value, since a gradient at Ga didn't settle.", "At Ga1, Vzz = −5.77 along c and η = 0, so ⁶⁹Ga has C_Q = 23.8 MHz and its NQR line at 11.9 MHz.", "The gradient at Ga2 didn't settle, since its Vzz of about −0.38 changes by 0.11 on a coarser mesh of k-points.", "By Löwdin's projections, Ga1's p orbital along the axis of Vzz holds 0.92 electrons, and the two across it 0.68 each on average. These counts move charge from anions to cations, so they compare only between sites with like neighbours, and to about 0.03 electron. In our tests such counts followed large changes of a gradient, but not always those of about 10%.", "Vzz at other sites: Sr +1.27, Ag1 +4.17, Ag2 +4.57, Ag3 +2.39, Sn −13.6.", "At another element's site that isn't called unsure, a coarser mesh of k-points may change the gradient by up to a quarter, or by 0.04 × 10²¹ V/m² where it is small."]}, "run_times": {"this_property": ["r²SCAN single point with electric field gradients (10 atoms, 1,690 k-points): 25 s on 16 vCPUs (AMD EPYC).", "r²SCAN single point with electric field gradients (10 atoms, 784 k-points): 56 s on 4 vCPUs (AMD EPYC).", "r²SCAN single point (10 atoms, 384 k-points): 42 s on 4 vCPUs (AMD EPYC).", "Together these used 13 vCPU-minutes."]}}